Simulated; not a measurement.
{"formula": "RbCd(CO3)F", "space_group": "P-6m2", "property": "infrared spectrum", "method": {"name": "r²SCAN, from the harmonic vibrations at Γ and the Born charges", "program": "dft", "known_error": "In our tests of r²SCAN on 200 measured infrared and Raman lines of 41 crystals, half of the frequencies were within 1.6% and nine in ten within 7%, soft ones worst, but no intensity was compared with a measurement."}, "notes": ["Only a few kinds of bond are examined in naming a mode's motion, so it may also stretch others.", "The lines are at their harmonic, transverse frequencies, and a negative one is imaginary. Stability away from Γ wasn't calculated. Intensities are areas, averaged over directions and for a mole of the formula as it's written. A relative one has the largest as 100, and is null where symmetry forbids the line. Brackets give the direction of the field that is absorbed. Only the main shares of the kinetic energy are given.", "The remaining notes are on the crystal's structure and ground state.", "The gap of an oxide of Zn, Cd, In or tetravalent Sn in r²SCAN is often half the real one."], "caution": "Some of these results are doubtful; see the notes after them.", "values": {"infrared_active_lines": 9, "strongest_line_cm-1": null, "as_calculated_for_the_unstable_structure": {"strongest_line_cm-1": 1471, "its_intensity_km_per_mol": 2463, "total_intensity_km_per_mol": 3427, "highest_polar_longitudinal_frequency_cm-1": 1543, "lines": [{"frequency_cm-1": -246, "symmetry": "A2′", "relative_intensity": null, "raman_active": false, "kinetic_energy": "O 100%", "motion": "turns CO₃ groups"}, {"frequency_cm-1": 92, "symmetry": "E′ (⊥ c)", "relative_intensity": 4, "raman_active": true, "kinetic_energy": "Cd 56%, Rb 37%"}, {"frequency_cm-1": 120, "symmetry": "A2″ (∥ c)", "relative_intensity": 0, "raman_active": false, "kinetic_energy": "Cd 48%, Rb 42%"}, {"frequency_cm-1": 133, "symmetry": "E′ (⊥ c)", "relative_intensity": 18, "raman_active": true, "kinetic_energy": "O 45%, Rb 32%", "motion": "shifts CO₃ groups"}, {"frequency_cm-1": 168, "symmetry": "E′ (⊥ c)", "relative_intensity": 0, "raman_active": true, "kinetic_energy": "F 82%"}, {"frequency_cm-1": 182, "symmetry": "E″", "relative_intensity": null, "raman_active": true, "kinetic_energy": "O 100%", "motion": "turns CO₃ groups"}, {"frequency_cm-1": 202, "symmetry": "A2″ (∥ c)", "relative_intensity": 6, "raman_active": false, "kinetic_energy": "O 53%, Rb 27%", "motion": "shifts CO₃ groups"}, {"frequency_cm-1": 308, "symmetry": "A2″ (∥ c)", "relative_intensity": 6, "raman_active": false, "kinetic_energy": "F 89%", "motion": "stretches Cd–F"}, {"frequency_cm-1": 708, "symmetry": "E′ (⊥ c)", "relative_intensity": 3, "raman_active": true, "kinetic_energy": "O 91%", "motion": "bends CO₃ groups"}, {"frequency_cm-1": 847, "symmetry": "A2″ (∥ c)", "relative_intensity": 1, "raman_active": false, "kinetic_energy": "C 78%, O 22%", "motion": "bends CO₃ groups"}, {"frequency_cm-1": 1108, "symmetry": "A1′", "relative_intensity": null, "raman_active": true, "kinetic_energy": "O 100%", "motion": "stretches C–O symmetrically"}, {"frequency_cm-1": 1471, "symmetry": "E′ (⊥ c)", "relative_intensity": 100, "raman_active": true, "kinetic_energy": "C 73%, O 27%", "motion": "stretches C–O antisymmetrically"}]}}, "structure": {"cell": {"a": 5.086, "c": 4.561}, "sites": [["Rb", "1a", 0, 0, 0], ["Cd", "1d", "1/3", "2/3", 0.5], ["C", "1f", "2/3", "1/3", 0.5], ["O", "3k", 0.8122, 0.1878, 0.5], ["F", "1c", "1/3", "2/3", 0]], "relaxed_in": "r²SCAN", "starting_structure": "a calculated one from the Materials Cloud three-dimensional crystals database, as copied in the data set Massive Atomic Diversity"}, "ground_state": {"method": "r²SCAN", "program": "dft", "energy_above_hull_meV_per_atom": 43, "magnetic_order": "none"}, "notes_on_the_results": {"notes": ["By symmetry, the optical modes are A1′ + E″, seen in Raman spectra alone; 4A2″, seen in infrared spectra alone; 5E′, seen in both Raman and infrared spectra; and A2′, seen in neither.", "No line or strength counts as a value, since the structure is unstable.", "The Born charges, as means over directions and each element's atoms, are 1.25 for Rb, 2.58 for Cd, 2.02 for C, −1.53 for O and −1.26 for F. A line's dipole needn't follow from the mean Born charges, since their principal values run from 0.16 to 2.95 for C, from −2.31 to −0.72 for O and from −1.81 to −0.98 for F.", "An imaginary frequency means that in r²SCAN the crystal would distort along that vibration. Moving the atoms along the vibration at 246i cm⁻¹ would lower the space group to P-6.", "The remaining notes are on the crystal's structure and ground state.", "The crystal lies 43 meV per atom above another structure of this formula, a measured one (COD 4003214) in space group P-6c2."]}, "run_times": {"this_property": ["r²SCAN DFPT Γ-point phonons, permittivity and Born charges with their ground state (7 atoms, 162 k-points, further k-points of its own for the field's response): 60 s on 4 vCPUs (Intel Xeon)."]}}